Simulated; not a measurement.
{"subject": "Diffusion of one Cu adatom on Co(0001) with a quarter monolayer of Cl", "series": ["Adatoms on Co(0001) with a quarter monolayer of Cl, in which the adatom changes", "Cu adatoms on Co(0001), with a quarter monolayer of an adsorbate, in which the adsorbate changes"], "substrate": "The cell has Co₆₄Cl₄ and one adatom, in 10.06 × 10.06 Å at 60°, and is 23.6 Å high. It was cut from the hcp crystal (a = 2.516 Å in RPBE, and r²SCAN+rVV10's c/a of 1.626), with close-packed rows along x, and its lowest 32 atoms are held. The added element's arrangement is a chosen model, p(2×2) and begun in the hcp hollows, and wasn't compared with others, such as mixed, clustered or misfitted ones. In RPBE the slab's moments of over 0.3 μB are all parallel. The clean slab was relaxed in each semilocal method, also from one random shake, which found nothing lower by over 0.02 eV. No other reconstruction was tried, whatever the real face does.", "method": {"RPBE": "Plane-wave PAW in the DFT code, with a cutoff of 420 eV (the middle of a smooth one), 3 × 3 k-points centred on Γ, Gaussian smearing of 0.15 eV extrapolated to zero, and a dipole correction. Spin is collinear, with a free moment. Each site and saddle is converged to 0.03 eV/Å on DFT's own forces, and each saddle's DFT curvature along its path is negative or nearly zero, unless a doubt says otherwise. Forces had an SCF tolerance of 1e-6 eV an atom, which is looser than the default. Each energy had the default, and the program's search for lower electronic states. In a magnetic slab that search keeps the order of the slab's moments.", "r²SCAN+rVV10": "Converged in the same way at its own lattice constant (-2.1%), with a cutoff of 510 eV. RPBE's points didn't give its barriers, so it had a search of its own, from those paths.", "search": "The learned potential PET-OMat-S v1.0.0, corrected to this case's 286 RPBE points, proposed the structures. From 9 unlike places it found 32 sites and traced 209 paths between sites. Exchange with the surface's atoms isn't covered. Every energy here is DFT's, but which sites a saddle joins, and the stability of each point in other directions, rest on that corrected potential.", "left_out": "The energies have no zero-point or thermal part, and no spin–orbit coupling. The cell is neutral, and the surface has no defects but those named."}, "known_errors": ["No measurement on a strained, capped, alloyed or partly covered metal was compared. Against 87 measured barriers on flat faces, mostly of metals, r²SCAN+rVV10's median error is 26% (0.08 eV), more often too high than too low, which misses our mark of 20%. Between cases that share an adatom or a substrate and differ by over 0.1 eV, it has the right order in 169 of 186 pairs, with a mean error of 47% of the mean difference. The measurements have errors too, and those of different laboratories sometimes differ severalfold. On the 67 that all three have, the median errors are 25% in r²SCAN+rVV10, 26% in PBEsol and 19% in RPBE.", "Against 26 measured adsorption energies of metal atoms, nearly all on metals, r²SCAN+rVV10's median error is 26% (0.53 eV; always guessing the measured median gives 15%), and it binds too strongly in 21. That misses our mark of 10%.", "A harder search from other starts, begun on another potential, was made for 24 random cases of this sort. It changed none of 31 barriers by over 0.03 eV, and 2 more had a value in only one of the searches. Rearranged structures are only met by chance, and it met one over 0.1 eV below the usual search's lowest in 1 of those cases. In one its lowest site was 1.6 eV (20%) higher.", "In 15 random cases on flat metals, two more layers with a finer k-mesh and more vacuum changed barriers by a mean of 0.01 eV (2% of their mean size) and at most 0.03 eV, and adsorption energies by a mean of 0.04 eV (1% or less of their mean size) and at most 0.14 eV. In 1 case the larger cell gave no barrier. In one more the two cells' lowest sites were unlike structures, 2.8 eV apart.", "In 11 random cases on flat metals, a wider cell changed barriers by a mean of 0.01 eV (3% of their mean size) and at most 0.07 eV, and adsorption energies by a mean of 0.04 eV (1% of their mean size) and at most 0.11 eV. In one more the two cells' lowest sites were unlike structures, 1.1 eV apart."], "meanings": "An adsorption energy is from the clean slab and the free atom, and is negative where the atom binds. A barrier for hopping is the highest saddle on the lowest route that was found from the adatom's lowest site to a copy of it, less that site's energy. A structure counts as rearranged, and not as a site, if an atom of the slab has left its place, or if the adatom lies over 2 Å below where it would touch the slab from above (by covalent radii). The capping Cl isn't counted in that height, so a site may lie between the caps or under them. At a site the Cl may have moved to the next hollow, but not off the slab.", "doubts": ["Some of these results are doubtful; see the notes after them."], "energies_eV": {"barrier for hopping, in the easiest direction": {"RPBE": 0.133, "r²SCAN+rVV10": 0.164}, "adsorption energy": {"RPBE": -2.233, "r²SCAN+rVV10": -3.015}, "adsorption energy in the rearranged structure": {"RPBE": -2.379}}, "routes_in_RPBE": {"barrier for hopping, in the easiest direction": "Routes of this height span the whole plane. On the corrected potential one of them has 19 moves, of 0.2, 0.2, 0.8, 0.9, 0.3, 0.1, 0.5, 0.1, 0.3, 0.9, 0.0, 0.1, 2.0, 2.0, 0.1, 0.0, 0.8, 0.2 and 0.2 Å, and advances by (-5.0, 0.0) Å. A move of under 0.3 Å is the surface's own rearrangement, such as a dimer's flip. At its highest saddle it is mostly the surface's atoms that move."}, "sites_and_saddles_in_RPBE": {"lowest site": {"nearest_neighbours_A": "1 Co at 2.38, 1 Co at 2.43, 1 Co at 2.54", "height_over_the_clean_slab's_outermost_atom_A": 0.04, "most_displaced_atom_of_the_slab": "Cl, by 1.53 Å, with its neighbours 1 Co at 2.36, 1 Co at 2.38, 1 Co at 2.45 Å", "adatom's_Bader_charge_e": 0.08, "adatom's_Hirshfeld_moment_muB_along_the_top_layer's": 0.09, "change_in_the_work_function_eV": -0.34, "atoms_around_the_adatom_A": "Cu 0.00 0.00 0.00; Co 0.29 1.27 -2.00; Co -0.96 -0.97 -2.01; Co 1.52 -0.92 -1.82; Co -2.20 1.22 -1.85; Cl 2.94 -1.73 -0.01; Cl -3.57 0.47 -0.01; Co 2.79 1.26 -1.99; Co 0.25 -3.11 -1.91; Co 0.30 -0.22 -3.93; Co -1.00 3.39 -2.00; Co -3.49 -0.93 -1.94; Co 1.53 3.39 -1.91"}, "saddle of the hop": {"energy_over_the_lowest_site_eV": 0.133, "nearest_neighbours_A": "1 Cl at 2.23, 1 Co at 2.41, 1 Co at 2.44, 1 Co at 2.55", "height_over_the_clean_slab's_outermost_atom_A": 0.03, "most_displaced_atom_of_the_slab": "Cl, by 1.19 Å, with its neighbours 1 Cu at 2.23, 1 Co at 2.49 Å", "adatom's_Bader_charge_e": 0.27, "adatom's_Hirshfeld_moment_muB_along_the_top_layer's": 0.03, "change_in_the_work_function_eV": 0.07, "adatom's_rough_share_of_the_motion_along_the_path": 0.0, "atoms_around_the_adatom_A": "Cu 0.00 0.00 0.00; Cl -1.92 -0.95 0.64; Co -0.99 0.87 -2.02; Co 0.30 -1.36 -2.01; Co 1.48 0.82 -1.91; Co -2.21 -1.30 -1.81; Co 0.27 3.00 -1.93; Co 2.76 -1.35 -1.86; Co -1.01 -0.63 -3.92; Co -3.49 0.83 -1.98; Co -1.00 -3.52 -1.95; Cl 4.11 -0.61 -0.03; Co -2.23 3.00 -1.90"}, "other site 1": {"energy_over_the_lowest_site_eV": 0.012, "nearest_neighbours_A": "1 Cl at 2.22, 2 Co at 2.41, 1 Co at 2.64", "height_over_the_clean_slab's_outermost_atom_A": 0.03, "most_displaced_atom_of_the_slab": "Cl, by 1.49 Å, with its neighbours 1 Co at 2.35, 1 Co at 2.37, 1 Co at 2.40 Å", "adatom's_Bader_charge_e": 0.28, "adatom's_Hirshfeld_moment_muB_along_the_top_layer's": 0.05, "change_in_the_work_function_eV": 0.03, "atoms_around_the_adatom_A": "Cu 0.00 0.00 0.00; Cl -1.86 0.99 0.69; Co -0.75 -1.05 -2.03; Co 0.55 1.20 -2.02; Co 1.72 -0.97 -1.76; Co -1.98 1.15 -1.79; Cl 3.14 -1.77 0.00; Co 0.48 -3.18 -1.89; Co 3.03 1.20 -1.97; Co -3.26 -0.99 -1.98; Co -0.76 3.34 -1.99; Co 0.53 -0.29 -3.92"}, "other site 2": {"energy_over_the_lowest_site_eV": 0.007, "nearest_neighbours_A": "1 Cl at 2.23, 2 Co at 2.42, 1 Co at 2.61", "height_over_the_clean_slab's_outermost_atom_A": 0.02, "most_displaced_atom_of_the_slab": "Cl, by 1.28 Å, with its neighbours 1 Cu at 2.23, 1 Co at 2.49 Å", "adatom's_Bader_charge_e": 0.27, "adatom's_Hirshfeld_moment_muB_along_the_top_layer's": 0.04, "change_in_the_work_function_eV": 0.03, "atoms_around_the_adatom_A": "Cu 0.00 0.00 0.00; Cl -1.84 -1.06 0.67; Co 0.38 -1.27 -2.02; Co -0.91 0.96 -2.02; Co 1.55 0.90 -1.89; Co -2.13 -1.23 -1.80; Co 2.84 -1.25 -1.86; Co 0.33 3.08 -1.86; Co -0.91 -3.41 -1.98; Co -3.41 0.92 -1.98; Co -0.94 -0.54 -3.91"}, "other site 3": {"energy_over_the_lowest_site_eV": 0.022, "nearest_neighbours_A": "1 Cl at 2.24, 1 Co at 2.40, 1 Co at 2.43, 1 Co at 2.58", "height_over_the_clean_slab's_outermost_atom_A": 0.01, "most_displaced_atom_of_the_slab": "Cl, by 1.48 Å, with its neighbours 1 Cu at 2.24, 1 Co at 2.48 Å", "adatom's_Bader_charge_e": 0.26, "adatom's_Hirshfeld_moment_muB_along_the_top_layer's": 0.06, "change_in_the_work_function_eV": 0.04, "atoms_around_the_adatom_A": "Cu 0.00 0.00 0.00; Cl -1.88 1.01 0.66; Co 0.31 1.27 -2.01; Co -0.98 -0.97 -1.99; Co 1.52 -0.90 -1.88; Co -2.20 1.22 -1.79; Co 2.76 1.22 -1.84; Co 0.28 -3.10 -1.86; Co 0.29 -0.22 -3.91; Co -0.97 3.40 -1.97; Co -3.49 -0.92 -1.96; Cl 1.59 -3.84 0.00; Co 1.51 3.43 -1.89"}, "rearranged structure": {"energy_over_the_lowest_site_eV": -0.146, "nearest_neighbours_A": "1 Cl at 2.10, 3 Co at 2.46", "height_over_the_clean_slab's_outermost_atom_A": 0.06, "most_displaced_atom_of_the_slab": "Cl, by 2.16 Å, with its neighbours 1 Cu at 2.10 Å", "adatom's_Bader_charge_e": 0.29, "adatom's_Hirshfeld_moment_muB_along_the_top_layer's": 0.13, "change_in_the_work_function_eV": 1.08, "atoms_around_the_adatom_A": "Cu 0.00 0.00 0.00; Cl 0.01 0.01 2.10; Co -0.01 1.46 -1.98; Co 1.26 -0.73 -1.98; Co -1.27 -0.73 -1.98; Co 2.48 1.43 -1.99; Co -2.49 1.43 -1.99; Co -0.01 -2.87 -1.99; Co 0.00 0.00 -3.95"}}, "in_the_other_searches": {"r²SCAN+rVV10": {"lowest site": {"place": "an hcp hollow (above an atom of the second layer)", "nearest_neighbours_A": "1 Cl at 2.19, 1 Cl at 2.22, 1 Co at 2.45, 1 Co at 2.52, 1 Co at 2.54", "size_of_the_adatom's_moment_muB": 0.02}, "saddle of the easiest hop": {"nearest_neighbours_A": "1 Co at 2.32, 1 Co at 2.42, 1 Cl at 2.44, 1 Co at 2.44", "size_of_the_adatom's_moment_muB": 0.05}}}, "clean_surface": {"work_function_eV": {"RPBE": 4.94, "r²SCAN+rVV10": 5.08}, "largest_Hirshfeld_moment_of_an_atom_muB": {"RPBE": 1.83, "r²SCAN+rVV10": 1.88}}, "free_atom": {"moment_muB": {"RPBE": 1.0, "r²SCAN+rVV10": 1.0}}, "notes_on_the_results": {"doubts": ["The search in RPBE and r²SCAN+rVV10 ended with a site or path that DFT hadn't converged and that might change a barrier.", "The search in RPBE and r²SCAN+rVV10 stopped at its limit of paths or time, with rival routes untraced, so a barrier may be too high, and the direction that is called the easiest is only the easiest that was found.", "RPBE converged on a lower minimum than the one given, which the search's last paths don't include, so it may have missed a lower site.", "r²SCAN+rVV10 converged on a lower minimum than the one given, which the search's last paths don't include, so it may have missed a lower site.", "The search met a structure in which the atom has gone beneath the surface, or displaced or reacted with its atoms, and which is 0.15 eV lower in RPBE. So any barriers are those of a metastable adatom, and the barrier to that structure, which wasn't calculated, may be lower.", "In RPBE and r²SCAN+rVV10 a path between sites that is lower than the hop leads down into a rearranged structure, on the corrected potential. It wasn't counted as a hop, so the atom may well sink or react before it hops, and no rates are given."]}, "run_times": ["r²SCAN+rVV10 relaxation of a bulk metal in the DFT code (2 atoms): 14 s on 8 vCPUs (AMD EPYC).", "r²SCAN+rVV10 relaxation of a clean slab (68 atoms): 327 s on 16 vCPUs (AMD EPYC).", "RPBE relaxation of a bulk metal in the DFT code (2 atoms): 13 s on 8 vCPUs (AMD EPYC).", "RPBE relaxation of a clean slab, 2 runs (68 atoms): 40 to 719 s each on 16 vCPUs (AMD EPYC, Intel Xeon).", "search for sites and paths on the learned potential PET-OMat-S v1.0.0 (69 atoms): 499 s on 8 vCPUs (AMD EPYC).", "RPBE single points that steer the search in the DFT code, 82 runs (69 atoms): 62 to 922 s each on 16 vCPUs (AMD EPYC, AMD EPYC 9755, Intel Xeon, Intel Xeon 6975P-C, Intel Xeon Platinum 8488C).", "search for sites and paths on the learned potential PET-OMat-S v1.0.0, corrected to the DFT points so far, 29 runs (69 atoms): 300 to 6,350 s each on 16 vCPUs (AMD EPYC, Intel Xeon).", "search for sites and paths on the learned potential PET-OMat-S v1.0.0, corrected to the DFT points so far, 2 runs (69 atoms): 292 to 1,626 s each on 8 vCPUs (AMD EPYC, Intel Xeon).", "RPBE points that settle a minimum, and its search for lower states, in the DFT code, 18 runs (69 atoms): 173 to 833 s each on 16 vCPUs (AMD EPYC, Intel Xeon, Intel Xeon 6975P-C).", "RPBE points that settle a saddle, and its search for lower states, in the DFT code, 28 runs (69 atoms): 184 to 759 s each on 16 vCPUs (AMD EPYC, AMD EPYC 9755, Intel Xeon, Intel Xeon 6975P-C).", "RPBE single point of a clean slab, with the search for lower states, in the DFT code (68 atoms): 711 s on 16 vCPUs (Intel Xeon).", "RPBE states of a free atom in the DFT code (1 atoms): 11 s on 8 vCPUs (AMD EPYC).", "r²SCAN+rVV10 single point of a clean slab, with the search for lower states, in the DFT code (68 atoms): 978 s on 16 vCPUs (Intel Xeon).", "r²SCAN+rVV10 states of a free atom in the DFT code (1 atoms): 30 s on 8 vCPUs (AMD EPYC).", "r²SCAN+rVV10 points that settle a minimum, and its search for lower states, in the DFT code, 9 runs (69 atoms): 472 to 1,726 s each on 16 vCPUs (AMD EPYC, AMD EPYC 9755, Intel Xeon, Intel Xeon 6975P-C, Intel Xeon Platinum 8488C).", "r²SCAN+rVV10 points that settle a saddle, and its search for lower states, in the DFT code, 18 runs (69 atoms): 418 to 1,896 s each on 16 vCPUs (AMD EPYC, AMD EPYC 9755, Intel Xeon, Intel Xeon 6975P-C).", "r²SCAN+rVV10 single points that steer the search in the DFT code, 67 runs (69 atoms): 85 to 620 s each on 16 vCPUs (AMD EPYC, AMD EPYC 9755, Intel Xeon, Intel Xeon 6975P-C, Intel Xeon Platinum 8259CL, Intel Xeon Platinum 8488C).", "r²SCAN+rVV10 single points that steer the search in the DFT code, 4 runs (69 atoms): 13 to 18 s each on one H100.", "r²SCAN+rVV10 points that settle a minimum, and its search for lower states, in the DFT code (69 atoms): 54 s on one H100.", "r²SCAN+rVV10 points that settle a saddle, and its search for lower states, in the DFT code (69 atoms): 48 s on one H100."]}